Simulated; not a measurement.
{"formula": "Ba2Be2O(BO3)2", "space_group": "P-6c2", "property": "spin–orbit splittings at the band edges", "method": {"name": "r²SCAN with spin–orbit coupling", "program": "dft", "known_error": "In our tests on 11 semiconductors with no atom heavier than tellurium, r²SCAN's split-off energies were typically 5% under the measured ones (in Carrier and Wei, arXiv:cond-mat/0403409), while its gaps are usually too narrow, and its spin splittings have had only one test against measurement (Sakano et al., arXiv:1205.3005)."}, "notes": ["The bands, and so the gap, were made self-consistent with spin–orbit coupling, with no atom moved.", "The remaining notes are on the crystal's structure and ground state.", "The gap in r²SCAN is typically 20 to 30% too narrow, by our tests."], "structure": {"cell": {"a": 4.801, "c": 16.165}, "sites": [["Ba", "2a", 0, 0, 0], ["Ba", "2b", 0, 0, 0.25], ["Be", "4h", "1/3", "2/3", 0.0983], ["B", "4i", "2/3", "1/3", 0.1322], ["O", "2c", "1/3", "2/3", 0], ["O", "12l", 0.4135, 0.0224, 0.1337]], "relaxed_in": "r²SCAN", "starting_structure": "a guess, made by putting other elements into another crystal's structure, and relaxing or resizing it with learned potentials"}, "values": {"r²SCAN_gap_without_the_coupling_eV": 4.46, "r²SCAN_gap_with_the_coupling_eV": 4.43, "valence_top_at": "K", "conduction_bottom_at": "Γ", "valence_spin_splitting_meV": 64, "conduction_spin_splitting_meV": 0, "conduction_spin_splitting_coefficient_α_eV_Å": "under 0.05"}, "ground_state": {"method": "r²SCAN", "program": "dft", "energy_above_hull_meV_per_atom": 0, "magnetic_order": "none"}, "notes_on_the_results": {"notes": ["Without the coupling, neither edge is a threefold level that lies clear of the other bands, so no split-off energy is given.", "Spins at the valence edge: the next level's spin isn't opposed to the edge's. The edge and the nearest level with an opposed spin lie 64 meV apart, with their spins along [0 0 1]. The edge is a valley away from the k-points at which time reversal makes them meet, so it has no linear coefficient. Of such points the band comes nearest to the edge at M, 55 meV lower, near which its branches part by 2αk, with α of 0.10 eV Å along [0 1 0] and next to nothing across it.", "Spins at the conduction edge: the band's two branches lie within 1 meV of each other. Near Γ they have no splitting that is linear in k, or one with a coefficient under 0.05 eV Å."]}, "run_times": {"this_property": ["r²SCAN+SOC single point with band energies (26 atoms, 50 k-points, with a search for the band edges over many further k-points): 58 s on 16 vCPUs (Intel Xeon)."]}}